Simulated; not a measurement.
{"formula": "Al8SiO14", "space_group": "Pmc2_1", "property": "piezoelectric response", "method": {"name": "r²SCAN, from the Berry phases and stresses of strained cells, the Born charges and the vibrations at Γ, at 0 K", "program": "dft", "known_error": "In our tests of r²SCAN on three crystals like wurtzite, d₃₃ was 2 to 20% from the measured one, and a soft crystal's coefficients, or those whose electrons' and atoms' parts largely cancel, can be much further off."}, "notes": ["The coefficients are the independent ones of one domain, in Voigt's notation, with x along a and y in the plane of a and b. e is for a held strain, and d for a free crystal. Both change sign in the inverted crystal.", "The remaining notes are on the crystal's structure and ground state.", "The gap in r²SCAN is typically 20 to 30% too narrow, by our tests."], "structure": {"cell": {"a": 2.938, "b": 7.688, "c": 22.99}, "sites": [["Al", "2a", 0, -0.003, 0], ["Al", "2a", 0, 0.0632, 0.1306], ["Al", "2a", 0, 0.1047, 0.7964], ["Al", "2a", 0, 0.4414, 0.6987], ["Al", "2a", 0, 0.4845, 0.825], ["Al", "2b", 0.5, 0.2684, 0.5858], ["Al", "2b", 0.5, 0.2302, 0.2442], ["Al", "2b", 0.5, 0.2459, 0.9108], ["Si", "2a", 0, 0.3737, 0.0292], ["O", "2a", 0, 0.1611, 0.8708], ["O", "2a", 0, 0.1587, 0.1964], ["O", "2a", 0, 0.2028, 0.5352], ["O", "2a", 0, 0.1802, 0.0597], ["O", "2a", 0, 0.3202, 0.7657], ["O", "2a", 0, 0.3447, 0.6295], ["O", "2a", 0, 0.3165, 0.2896], ["O", "2a", 0, 0.3426, 0.9605], ["O", "2b", 0.5, 0.0059, 0.2797], ["O", "2b", 0.5, 0.0523, 0.6199], ["O", "2b", 0.5, 0.0488, 0.964], ["O", "2b", 0.5, 0.4492, 0.8653], ["O", "2b", 0.5, 0.4409, 0.2008], ["O", "2b", 0.5, 0.4699, 0.0471]], "relaxed_in": "r²SCAN", "starting_structure": "a calculated one from the Materials Project"}, "values": {"largest_longitudinal_e_C_per_m2": 0.18, "largest_longitudinal_d_pC_per_N": 1.1, "largest_shear_d_pC_per_N": 2.4, "size_of_hydrostatic_d_pC_per_N": 0.2, "largest_longitudinal_g_mV_m_per_N": 19.3, "largest_thickness_coupling_k2_percent": 0.2, "largest_shear_thickness_coupling_k2_percent": 0.7, "largest_clamped_film_e31f_C_per_m2": 0.16, "largest_harvesting_figure_GPa": 0.48, "e_C_per_m2": {"e15": -0.17, "e24": 0.09, "e31": -0.13, "e32": 0.0, "e33": -0.01}, "d_pC_per_N": {"d15": -2.4, "d24": 1.4, "d31": -0.4, "d32": 0.2, "d33": 0.0}, "elastic_constants_GPa": {"C11": 366, "C12": 99.4, "C13": 73.9, "C22": 152, "C23": 68.3, "C33": 198, "C44": 65.7, "C55": 70.1, "C66": 91.6}}, "ground_state": {"method": "r²SCAN", "program": "dft", "energy_above_hull_meV_per_atom": 104, "magnetic_order": "none"}, "notes_on_the_results": {"notes": ["The longitudinal e is largest in size along (x, y, z) = (0.81, 0.00, 0.58), at −0.18 C/m². Of that, −0.02 comes from the electrons with the atoms held, and −0.16 from the atoms' shifts.", "A plate's most nearly longitudinal thickness vibration has a coupling k² of up to 0.2%, with the plate's normal along (x, y, z) = (0.71, 0.00, 0.70). Along it, the static permittivity with the cell held is 6.2, and the stiffness against stretching is 250 GPa. A shear thickness vibration's k² is up to 0.7%, with the normal along a. Its motion is along (x, y, z) = (0.00, 0.00, 1.00), with an e of 0.17 C/m² in size and a stiffness at zero field of 70.1 GPa. The static permittivity along that normal is 6.4.", "In a film that its substrate holds in the plane, the transverse coefficient e₃₁,f, which is the charge on its faces for a stretch in the plane, is up to 0.16 C/m² in size, with the film's normal along (x, y, z) = (0.83, 0.23, 0.51). With that normal, e₃₁,f is +0.16 C/m² for a stretch along (x, y, z) = (−0.56, 0.26, 0.79), against +0.04 for one across that. Of the +0.16, +0.01 comes from the electrons with the atoms held, and +0.15 from the atoms' shifts, to which the vibration at 869 cm⁻¹ (67% O and 33% Al, by kinetic energy) gives +0.09. The harvesting figure e₃₁,f²/ε is up to 0.48 GPa, with the normal along (x, y, z) = (0.82, 0.21, 0.53), where the film's relative permittivity is 6.3.", "In size, the largest longitudinal d is 1.1 pC/N, along (x, y, z) = (0.82, 0.00, 0.57). The largest voltage coefficient g of a plate with electrodes on its faces, which is d over the free crystal's permittivity, both along its normal, is 19.3 mV m/N, along (x, y, z) = (0.81, 0.00, 0.58). The largest shear coefficient of any cut is 2.4 pC/N in size, with the field along a, and the shear in a plane that contains the field. The hydrostatic coefficient, which is the polarisation that an equal pressure on all sides gives, is 0.2 pC/N in size. For a field along the polar axis, in whichever sense gives the larger result, the least of the three principal strain coefficients is −0.2 pC/N. That is no further from zero than its error of 0.8 pC/N, so its sign isn't settled."]}, "run_times": {"this_property": ["r²SCAN DFPT Γ-point phonons, permittivity and Born charges with their ground state (46 atoms, 24 k-points, further k-points of its own for the field's response): 3.2 min on 16 vCPUs (AMD EPYC).", "r²SCAN single point with Berry-phase polarisation, 7 runs (46 atoms, 72 k-points): 21 to 28 s each on 16 vCPUs (AMD EPYC), summing to 2.9 min.", "Together these used 98 vCPU-minutes."]}}